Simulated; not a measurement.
{"formula": "FeCoPd2", "space_group": "Cm", "property": "electric field gradients and quadrupole couplings", "method": {"name": "r²SCAN", "program": "our DFT code", "known_error": "In our tests on 74 crystals, none a known magnet or with a U, 83 quadrupole couplings lay typically 10% from the measured ones, but small ones can be far off, and in four salts with nearly degenerate d orbitals Fe's Mössbauer splittings were mostly 1.6 to 3 times too large."}, "notes": ["The gradients are for atoms at rest. Vzz is the tensor's principal value of largest size. A coupling is the size of eQVzz/h, for the isotope's tabulated quadrupole moment Q (Stone, IAEA, INDC(NDS)-0833, 2021). A site's number counts its element's sites in the structure's order.", "The gradients are those of the magnetic state, whose order, uneven filling of the orbitals or slight distortion can give a site a gradient or an asymmetry that the structure's symmetry forbids. Where it makes a site's atoms differ, the largest is given. An NQR line leaves out the hyperfine field of that order, which would split it.", "The remaining notes are on the crystal's structure and ground state.", "r²SCAN puts the magnetic metals Cr, Fe and Co too low in energy beside many of their compounds, so one that has been made can seem unstable, most of all where that element is among its competing phases.", "r²SCAN can give a metal moments that are too large, or that the real one lacks, and can choose the wrong order."], "caution": "Some of these results are doubtful; see the notes after them.", "structure": {"cell": {"a": 9.109, "b": 2.761, "c": 4.5, "beta": 108.5}, "sites": [["Fe", "2a", 0, 0, 0], ["Co", "2a", 0.2876, 0, 0.7162], ["Pd", "2a", 0.532, 0, 0.523], ["Pd", "2a", 0.7549, 0, 0.1961]], "relaxed_in": "r²SCAN", "starting_structure": "a calculated one from the Alexandria database"}, "values": {"sites": {"Fe": {"Vzz_1e21_V_per_m2": 2.29, "asymmetry": 0.36}, "Co": {"Vzz_1e21_V_per_m2": 2.58, "asymmetry": 0.76, "Vzz_axis": "at 88° to its shortest bond (to Fe)", "isotope": "59Co", "quadrupole_coupling_size_MHz": 26.2, "highest_NQR_line_MHz": 5.27}, "Pd1": {"Vzz_1e21_V_per_m2": 2.42, "asymmetry": 0.77, "isotope": "105Pd", "quadrupole_coupling_size_MHz": 38.6, "highest_NQR_line_MHz": 10.6}, "Pd2": {"Vzz_1e21_V_per_m2": -0.8, "asymmetry": 0.76, "isotope": "105Pd", "quadrupole_coupling_size_MHz": 12.7, "highest_NQR_line_MHz": 3.5}}}, "ground_state": {"method": "r²SCAN", "program": "our DFT code", "energy_above_hull_meV_per_atom": 81, "magnetic_order": "ferromagnetic"}, "notes_on_the_results": {"notes": ["By Löwdin's projections, Co's d orbitals hold 7.66 electrons, and dxy + dx²−y² − (dxz + dyz)/2 − dz² is +0.09, with z along the axis of Vzz. These counts move charge from anions to cations, so they compare only between sites with like neighbours, and to about 0.03 electron. A positive imbalance makes Vzz more positive, but uneven p orbitals, which aren't counted, often outweigh it.", "The gradient at Pd1 and Pd2 is what is left of large parts that cancel. In our repeats of gradients over 0.3 × 10²¹ V/m² that passed our other checks, our DFT code's and VASP's sizes differed by over a quarter at 3 of 36 sites of Pd and 12 of 55 of Pt.", "At Fe, Pd1 and Pd2, a coarser mesh of k-points may change the gradient by up to a quarter, or by 0.04 × 10²¹ V/m² where it is small."]}, "run_times": {"this_property": ["Our DFT code, r²SCAN single point with electric field gradients, 2 runs (4 atoms, spin-polarised): 4.2 min (7,776 k-points) and 5.0 min (20,328 k-points) on 16 vCPUs.", "Our DFT code, r²SCAN single point (4 atoms, 4,500 k-points, spin-polarised): 3.4 min on 16 vCPUs (Intel Xeon).", "Together these used 3.4 vCPU-hours."]}}